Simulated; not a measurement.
{"formula": "CsTlBr4", "space_group": "P2_12_12_1", "property": "dielectric response", "method": {"name": "r²SCAN perturbation theory for the field, and r²SCAN+rVV10 finite displacements for the vibrations, at 0 K", "program": "dft", "known_error": "In our tests against measurements, in r²SCAN, electronic permittivities of main-group and closed-shell compounds were typically 4% too high (65 crystals), and static ones under 20 were 4% off (85, mostly measured at room temperature)."}, "notes": ["The indices and the reflectance, at normal incidence, hold well below the gap and above the vibrations, and the polarisability is by Clausius and Mossotti's relation. A single permittivity is a mean over directions, and the single index and the reflectance follow from the mean electronic permittivity. The principal indices are listed lowest first, and the birefringence is their spread.", "Tensors have x along a and y in the plane of a and b, and a Born tensor is that of the atom at its site's listed position, with a row for each direction of the field. An element's sites are numbered in the structure's order.", "The listed frequencies are harmonic, at Γ and transverse, with each degenerate set given once. Stability away from Γ wasn't calculated.", "The static permittivity is for a cell that keeps its shape, so it leaves out any part from a piezoelectric strain.", "The values leave out spin–orbit coupling.", "The remaining notes are on the crystal's structure and ground state.", "The gap of a halide in r²SCAN+rVV10 is typically 25 to 35% too narrow, by our tests."], "caution": "Some of these results are doubtful; see the notes after them.", "structure": {"cell": {"a": 6.71, "b": 7.519, "c": 17.479}, "sites": [["Cs", "4a", 0.0909, 0.0413, 0.3674], ["Tl", "4a", 0.0826, 0.033, 0.6308], ["Br", "4a", 0.042, 0.0371, 0.1575], ["Br", "4a", 0.0815, 0.3022, 0.9574], ["Br", "4a", 0.0808, 0.6046, 0.7382], ["Br", "4a", 0.0891, 0.3263, 0.5507]], "relaxed_in": "r²SCAN+rVV10", "starting_structure": "a calculated one from the Materials Project"}, "values": {"static_permittivity": 7.04, "electronic_permittivity": 3.57, "ionic_permittivity": 3.47, "refractive_index": 1.89, "principal_refractive_indices": [1.887, 1.888, 1.894], "birefringence": 0.007, "reflectance_below_the_gap": 0.095, "electronic_polarisability_Å3_per_formula_unit": 24.3, "static_permittivity_tensor": [[7.37, 0, 0], [0, 7.5, 0], [0, 0, 6.25]], "electronic_permittivity_tensor": [[3.56, 0, 0], [0, 3.56, 0], [0, 0, 3.59]], "born_charges_e": [{"site": "Cs", "mean": 1.35, "tensor": [[1.38, -0.03, -0.06], [-0.05, 1.29, 0], [-0.05, 0.06, 1.39]]}, {"site": "Tl", "mean": 2.81, "tensor": [[2.75, 0.02, -0.05], [0.03, 2.86, 0], [-0.04, -0.07, 2.82]]}, {"site": "Br1", "mean": -1.07, "tensor": [[-1.5, 0.19, 0.18], [0.21, -0.91, -0.11], [0.1, -0.12, -0.8]]}, {"site": "Br2", "mean": -1.07, "tensor": [[-0.86, 0.35, -0.1], [0.28, -1.3, 0.36], [-0.06, 0.18, -1.06]]}, {"site": "Br3", "mean": -1.05, "tensor": [[-1.04, -0.08, 0.37], [-0.1, -0.72, 0.2], [0.35, 0.23, -1.38]]}, {"site": "Br4", "mean": -0.97, "tensor": [[-0.73, 0.03, -0.01], [-0.02, -1.21, 0.38], [-0.02, 0.22, -0.97]]}], "infrared_active_frequencies_cm-1": [15, 21, 22, 28, 28, 33, 35, 37, 37, 39, 41, 42, 43, 44, 47, 47, 51, 51, 51, 53, 57, 59, 60, 62, 62, 62, 64, 67, 68, 70, 70, 75, 80, 82, 83, 83, 83, 86, 88, 172, 174, 175, 184, 184, 184, 185, 185, 188, 201, 205, 209], "permittivity_that_each_adds": [0.06, 0.0, 0.07, 0.19, 0.08, 0.11, 0.17, 0.03, 0.33, 0.02, 0.0, 0.03, 0.0, 0.01, 0.0, 0.05, 0.03, 0.02, 0.0, 0.0, 0.0, 0.0, 0.0, 0.13, 0.24, 0.0, 0.04, 0.45, 0.27, 0.17, 0.04, 0.06, 0.32, 0.05, 0.01, 0.0, 0.01, 0.02, 0.01, 0.0, 0.01, 0.0, 0.08, 0.01, 0.03, 0.03, 0.1, 0.05, 0.09, 0.02, 0.0], "other_optical_frequencies_cm-1": [15, 19, 29, 35, 38, 44, 50, 53, 58, 61, 64, 67, 72, 82, 172, 184, 187, 205], "highest_polar_longitudinal_frequency_cm-1": 210}, "ground_state": {"method": "r²SCAN+rVV10", "program": "dft", "energy_above_hull_meV_per_atom": 4, "magnetic_order": "none"}, "notes_on_the_results": {"notes": ["Of the 3.47 that the ions add to the mean permittivity, 0.45 comes from the vibration at 67 cm⁻¹ (kinetic energy 74% Br and 17% Cs), 0.33 from that at 37 cm⁻¹ (48% Br, 34% Tl and 18% Cs) and 0.32 from that at 80 cm⁻¹ (79% Br and 14% Cs). The lowest vibration that adds 0.1 or more is at 28 cm⁻¹ (48% Tl and 46% Br), and adds 0.19. The polar vibrations' mean frequency, weighted by what each adds and taken over inverse squares, is 48 cm⁻¹. That leaves out those under 22 cm⁻¹, which together add only 0.06.", "The lowest optical vibration's kinetic energy is 39% Br, 39% Tl and 22% Cs, and the highest one's 67% Br and 33% Tl.", "The lowest frequency is too near zero to tell whether the crystal would distort, since for such a vibration a real one under 20 cm⁻¹ can't be told from an imaginary one."]}, "run_times": {"this_property": ["r²SCAN+rVV10 finite-difference Γ-point phonons with their ground state (24 atoms, 18 k-points): 3.4 min on 16 vCPUs (AMD EPYC).", "r²SCAN DFPT permittivity and Born charges with their ground state (24 atoms, 18 k-points, further k-points of its own for the field's response): 30 s on 16 vCPUs (AMD EPYC).", "Together these used 62 vCPU-minutes."]}}